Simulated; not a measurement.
{"formula": "LaAlO3", "space_group": "R-3c", "property": "relaxed structure and ground state", "method": {"name": "vdW-DF3-opt2", "program": "VASP 6.6.1", "in_general": "The crystal is relaxed with density functional theory in VASP, a plane-wave PAW code, using vdW-DF3-opt2, a nonlocal van der Waals functional, with spin. DFT starts from a learned potential's guess (PET-MAD or PET-OMat) where that lies near the starting structure, and from the starting structure too where the guess goes far. A few collinear magnetic orders are tried wherever a moment survives, and the relaxation keeps the starting symmetry unless such an order lowers it. All this is at 0 K, for perfectly ordered crystals, without zero-point energy, spin–orbit coupling or a Hubbard U. VASP gives the energies, forces and stresses, and our own optimiser moves the atoms and the cell, with the stress corrected for the finite cutoff."}, "values": {"volume_Å3_per_atom": 10.92, "density_g_per_cm3": 6.5, "formation_energy_eV_per_atom": -3.572, "band_gap_eV": 3.94, "least_direct_gap_eV": 3.99, "magnetic_order": "none"}, "structure": {"cell": {"a": 5.373, "c": 13.105}, "sites": [["La", "6a", 0, 0, 0.25], ["Al", "6b", 0, 0, 0], ["O", "18e", 0.4664, 0, 0.25]], "relaxed_in": "vdW-DF3-opt2", "starting_structure": "a measured one from the Crystallography Open Database", "before_relaxation": {"space_group": "R-3c", "cell": {"a": 5.36, "c": 13.086}, "sites": [["La", "6a", 0, 0, 0.25], ["Al", "6b", 0, 0, 0], ["O", "18e", 0.4719, 0, 0.25]]}}, "measured": ["Measured at an unlisted temperature: a = 5.360 Å and c = 13.086 Å (Journal of Physics: Condensed Matter 12, 349, 2000; COD 1521190). The relaxed volume is 0.6% larger. In the measured cell, the relaxed fractional coordinates put every atom within 0.03 Å of its measured place."], "notes_on_the_results": {"notes": ["Relaxed LaAlO₃: space group R-3c, 10 atoms in the primitive cell, 10.92 Å³ per atom, 6.50 g/cm³", "Neighbours: La has 12 O (3 at 2.51, 6 at 2.68 and 3 at 2.87 Å) [LaO₁₂ cuboctahedron]. Al has 6 O at 1.91 Å [AlO₆ octahedron]. O has 2 Al at 1.91 Å (169° apart) and 4 La (1 at 2.51, 2 at 2.68 and 1 at 2.87 Å). The shortest La–Al distance is 3.28 Å, La–La 3.79 Å and Al–Al 3.79 Å.", "Formation energy: −3.572 eV per atom, from double hcp La (space group P6_3/mmc), fcc Al (space group Fm-3m) and O₂ molecules.", "Magnetism: no moments survive from a start with parallel spins.", "Band gap (vdW-DF3-opt2): 3.94 eV, indirect, from the zone-boundary point k = (0, 0.5, 1) to Γ. The least direct gap is 3.99 eV, at Γ. Here k is in the reciprocal axes of the conventional cell."]}, "run_times": {"this_calculation": ["VASP, vdW-DF3-opt2 single point, 2 runs (10 atoms): 27 s (50 k-points, spin-polarised, light settings) and 62 s (6×6×6 k-mesh) on 16 vCPUs (AMD EPYC).", "The learned potential PET-OMat, finite-difference Hessian to precondition DFT's relaxation (10 atoms): 18 s on 4 vCPUs (AMD EPYC).", "VASP, vdW-DF3-opt2 relaxation (10 atoms, 50 k-points, 8 steps): 4.0 min on 16 vCPUs (AMD EPYC).", "VASP, vdW-DF3-opt2 single point with band energies (10 atoms, 108 k-points, bands at 81 k-points): 92 s on 16 vCPUs (AMD EPYC).", "Together these used 1.9 vCPU-hours."]}}